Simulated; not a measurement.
{"formula": "NbS3", "space_group": "P2_1/c", "property": "one free layer's structure and bands, and the energy to peel it off the crystal", "method": {"name": "r²SCAN+rVV10, with HSE06 for the gap that is marked so", "program": "dft", "known_error": "In our tests its exfoliation energies lay within the wide scatter of measurements for three crystals and 35% under the one measurement for a fourth, the gaps of 11 monolayers were on average a fifth narrower than tunnelling spectra give on a substrate (which itself narrows them), and the ionisation energies of three dichalcogenides were within 0.15 eV of the usual values on a substrate, so that with the narrow gaps their affinities came out 0.4 to 0.6 eV too large, while wide-gap BN's ionisation energy was 1.5 eV too small. Those tests were all without HSE06."}, "notes": ["X lies along the layer's a, and Y along its b.", "Here k is in the reciprocal vectors of the layer's cell.", "The layer's values leave out spin–orbit coupling.", "The shortest contact between the crystal's layers is S–S.", "The layer was relaxed with about 14 Å of vacuum between its images, keeping its symmetry, and wasn't tested for distortions or unstable vibrations. Its cell is converged to about 0.3% by its stress, with any steps made between relaxations in fixed cells.", "The space group and the ground state are the bulk crystal's, as are the sizes of the errors in the later notes, though their warnings about the method hold for the layer too."], "caution": "Some of these results are doubtful; see the notes after them.", "values": {"exfoliation_energy_meV_per_Å2": 20.9, "exfoliation_energy_meV_per_atom": 44, "layer_band_gap_eV": 0.64, "layer_gap_is_direct": false, "layer_least_direct_gap_eV": 0.94, "layer_valence_top_at": "a point near k = (0.31, 0.5)", "layer_conduction_bottom_at": "a point 0.9 of the way from Γ to X", "layer_band_gap_hse06_eV": 1.27, "layer_ionisation_energy_eV": 5.12, "layer_electron_affinity_eV": 4.47, "layer_magnetic_order": "none", "layer_thickness_between_outermost_nuclei_Å": 6.22, "layer_strain_when_freed_percent": {"least": -0.2, "greatest": 0.2}, "layer_spacing_in_the_crystal_Å": 9.11, "shortest_contact_between_layers_Å": 3.55}, "structure": {"free_layer": {"layer_group_in_its_standard_setting": "p2_1/m11", "cell": {"a": 5.006, "b": 6.738, "gamma": 90.0}, "columns": ["element", "x", "y", "height_Å"], "atoms": [["Nb", 0.25, 0.0976, -1.413], ["Nb", 0.25, 0.6497, -1.337], ["Nb", 0.75, 0.3503, 1.337], ["Nb", 0.75, 0.9024, 1.413], ["S", 0.0489, 0.869, -3.108], ["S", 0.4511, 0.869, -3.108], ["S", 0.0491, 0.3769, -2.857], ["S", 0.4509, 0.3769, -2.857], ["S", 0.75, 0.1148, -0.578], ["S", 0.75, 0.6338, -0.404], ["S", 0.25, 0.3662, 0.404], ["S", 0.25, 0.8852, 0.578], ["S", 0.5491, 0.6231, 2.857], ["S", 0.9509, 0.6231, 2.857], ["S", 0.5489, 0.131, 3.108], ["S", 0.9511, 0.131, 3.108]], "relaxed_in": "r²SCAN+rVV10"}, "bulk_crystal": {"cell": {"a": 6.755, "b": 4.995, "c": 18.222, "beta": 90.07}, "sites": [["Nb", "4e", 0.0973, 0.1346, 0.1723], ["Nb", "4e", 0.3508, 0.6351, 0.3231], ["S", "4e", 0.1144, 0.6348, 0.2184], ["S", "4e", 0.1328, 0.0729, 0.9184], ["S", "4e", 0.1324, 0.6701, 0.9219], ["S", "4e", 0.3661, 0.135, 0.272], ["S", "4e", 0.3763, 0.1646, 0.5928], ["S", "4e", 0.3772, 0.5673, 0.5937]], "relaxed_in": "r²SCAN+rVV10", "starting_structure": "a calculated one from the Open Quantum Materials Database"}}, "ground_state": {"method": "r²SCAN+rVV10", "program": "dft", "energy_above_hull_meV_per_atom": 21, "magnetic_order": "none"}, "notes_on_the_results": {"notes": ["Where the edges lie is less sure than the gap, since other valleys may come close.", "In HSE06, by the DFT code, at the same positions and without spin–orbit coupling, the layer's gap is 1.27 eV, indirect by 0.31 eV. The crystal's gap in HSE06 is 1.10 eV.", "The remaining notes are on the crystal's structure and ground state.", "The crystal lies 21 meV per atom above another structure of this formula, one from the Materials Project in space group P2_1/m.", "In r²SCAN+rVV10, a gap as narrow as this crystal's is often half the real one, or less."]}, "run_times": {"this_property": ["r²SCAN+rVV10 single point, 9 runs: from 8 s (16 atoms, 35 k-points, cell with vacuum) to 23 s (32 atoms, 70 k-points) on 16 vCPUs (AMD EPYC), summing to 2.8 min.", "r²SCAN+rVV10 single point (16 atoms, 30 k-points, cell with vacuum): 18 s on 4 vCPUs (AMD EPYC).", "r²SCAN+rVV10 relaxation in a fixed cell, 4 runs (16 atoms, 35 k-points, cell with vacuum): from 12 s to 14 s (both of those: 5 steps) on 16 vCPUs (AMD EPYC), summing to 54 s.", "r²SCAN+rVV10 single point with band energies, 3 runs (16 atoms, 30 k-points, cell with vacuum): from 11 s (bands at 24 k-points) to 17 s (bands at 67 k-points) on 16 vCPUs (AMD EPYC), summing to 42 s.", "HSE06 single point with band energies, 2 runs: 27 s (16 atoms, 18 k-points, bands at 5 k-points) and 42 s (32 atoms, 24 k-points, bands at 2 k-points) on 32 vCPUs (AMD EPYC).", "Together these used 1.8 vCPU-hours."]}}